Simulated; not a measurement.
{"formula": "CdGaSbTe", "space_group": "R3m", "property": "spin–orbit splittings at the band edges", "method": {"name": "r²SCAN with spin–orbit coupling", "program": "dft", "known_error": "In our tests on 11 semiconductors with no atom heavier than tellurium, r²SCAN's split-off energies were typically 5% under the measured ones (in Carrier and Wei, arXiv:cond-mat/0403409), while its gaps are usually too narrow, and its spin splittings have had only one test against measurement (Sakano et al., arXiv:1205.3005)."}, "notes": ["The bands, and so the gap, were made self-consistent with spin–orbit coupling, with no atom moved.", "The remaining notes are on the crystal's structure and ground state.", "The ground state's two gaps alone don't show whether spin–orbit coupling has inverted the bands.", "Without spin–orbit coupling, a narrow gap in r²SCAN+rVV10 of a compound of Sb, Te, Hg or Tl can be too wide as well as too narrow.", "With spin–orbit coupling a gap in r²SCAN+rVV10 is usually too narrow, unless the bands are inverted, so it needn't be nearer the real one than the gap without."], "caution": "Some of these results are doubtful; see the notes after them.", "structure": {"cell": {"a": 4.419, "c": 22.229}, "sites": [["Cd", "3a", 0, 0, 0], ["Ga", "3a", 0, 0, 0.4945], ["Sb", "3a", 0, 0, 0.1249], ["Te", "3a", 0, 0, 0.6143]], "relaxed_in": "r²SCAN+rVV10", "starting_structure": "a calculated one, made by putting other elements into a structure from the Materials Project or the Crystallography Open Database and relaxing it with the learned potential PET-OMat"}, "values": {"r²SCAN_gap_without_the_coupling_eV": 0.34, "r²SCAN_gap_with_the_coupling_eV": 0.1, "valence_top_at": "Γ", "conduction_bottom_at": "Γ", "valence_spin_splitting_meV": 0, "valence_spin_splitting_coefficient_α_eV_Å": 0.06, "conduction_spin_splitting_meV": 3, "conduction_spin_splitting_coefficient_α_eV_Å": 0.89}, "ground_state": {"method": "r²SCAN+rVV10", "program": "dft", "energy_above_hull_meV_per_atom": 42, "magnetic_order": "none"}, "notes_on_the_results": {"notes": ["In so narrow a gap the coupling may have inverted the bands, which this calculation doesn't check.", "r²SCAN's gap with the coupling, 0.10 eV, is well under HSE06's with spin–orbit coupling, 0.41, which can make the spin splittings many times too large.", "Without the coupling, the valence edge at Γ has three levels within 183 meV. With it, the second pair of levels there lies 121 meV lower than the first, and the third 825 meV lower. The closest fit to one threefold level has a split-off energy of 749 meV. That doesn't count as a value, since the coupling may have carried them past the other edge.", "Without the coupling, the conduction edge isn't a threefold level that lies clear of the other bands, so it gets no split-off energy.", "Spins at the valence edge: the band's two branches lie within 1 meV of each other. Near Γ they part by 2αk, with a linear coefficient α of 0.06 eV Å across [2 1 −2] and next to nothing along it. The two branches carry next to no spin. What they have is about 1% of a full spin, and its share on one axis, 96%, doesn't count.", "Spins at the conduction edge: the band's two branches lie 3.4 meV apart. Near Γ they part by 2αk, with a linear coefficient α of 0.89 eV Å across [0 0 1] and next to nothing along it. The spins circle round the point at right angles to k, in Rashba's pattern. Their component along any one axis makes up at most 50% of their squared length, with each direction of k weighted by its splitting squared. By the same measure, Rashba's pattern makes up 100%."]}, "run_times": {"this_property": ["r²SCAN single point, 2 runs (4 atoms): 5 s (75 k-points) and 5 s (338 k-points) on 4 vCPUs (AMD EPYC).", "r²SCAN single point with band energies, 3 runs (4 atoms, 196 k-points): from 6 s (bands at 3 k-points) to 14 s (bands at 98 k-points) on 4 vCPUs (AMD EPYC), summing to 26 s.", "r²SCAN+SOC single point with band energies (4 atoms, 108 k-points, with a search for the band edges over many further k-points): 25 s on 16 vCPUs (AMD EPYC).", "Together these used 9.1 vCPU-minutes."]}}